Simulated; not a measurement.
{"formula": "BiScIn2O6", "space_group": "R3", "property": "lattice thermal conductivity", "of": {"temperature_K": 600}, "method": {"name": "the phonons' Boltzmann equation with three-phonon, four-phonon and isotope scattering, and wave-like tunnelling between branches, on forces from r²SCAN", "program": "The DFT code, phono3py 4.13 and FourPhonon 1.3, with our own scripts for the force constants", "known_error": "In our test of r²SCAN near 300 K on 7 crystals with such strongly damped phonons, it was typically a factor of 1.4 from the measured value, and mostly too low."}, "notes": ["The crystal is taken as perfectly ordered, and any mixing of its elements on one kind of site, as in a solid solution, would usually lower the conductivity, and greatly if their masses differ widely.", "The conductivity is a mean over directions, for the perfect lattice as it is at 0 K, whether or not that survives to this temperature.", "The force constants were fitted to the forces in 142 randomly displaced supercells, with Born charges found by perturbation theory with r²SCAN.", "The strongest bonds set the cubic forces' share, which says little of a loosely held atom.", "The carriers' medians are weighted by the heat that each mode carries, and that of the free path needn't be the product of the other two. These medians follow whichever modes still carry the heat, so more scattering can raise them.", "Branches are counted from the lowest at each wavevector.", "The phonons' mesh has 1,089 wavevectors, and a listed mode's share of the heat is that of all its equivalent wavevectors together. The modes nearest Γ also stand for the longer waves that the mesh misses, so their shares, and those of the lowest frequencies, depend on the mesh.", "Tunnelling between branches is in the conductivity, and is left out of the shares of the heat and of the medians.", "An element's sites are numbered in the order in which the structure lists them.", "Wavevectors q are in the reciprocal axes of the conventional cell.", "The vibrations are calculated without spin–orbit coupling, which can shift them with such heavy atoms.", "The remaining notes are on the crystal's structure and ground state.", "With spin–orbit coupling a gap in r²SCAN is usually too narrow, so it needn't be nearer the real one than the gap without."], "caution": "Some of these results are doubtful; see the notes after them.", "values": {"conductivity_W_per_m_K": 2.4, "conductivity_by_axis_W_per_m_K": {"a": 2.4, "b": 2.4, "c": 2.3}, "isotopically_pure_conductivity_W_per_m_K": 2.4, "conductivity_in_100_nm_grains_W_per_m_K": 1.9, "conductivity_by_axis_within_one_100_nm_grain_W_per_m_K": {"a": 1.9, "b": 1.9, "c": 1.8}, "frequency_below_which_heat_is_carried_in_100_nm_grains_cm-1": {"50%": 51, "90%": 206}, "percent_of_heat_by_the_lowest_three_branches_in_100_nm_grains": 78, "lattice_thermal_diffusivity_mm2_per_s": 0.81, "isochoric_heat_capacity_MJ_per_m3_K": 2.95, "heat_carriers": {"median_free_path_nm": 30, "median_speed_km_per_s": 2.6, "median_lifetime_ps": 9.2, "percent_of_heat_capacity_that_carries_half_the_heat": 0.29}, "frequency_below_which_heat_is_carried_cm-1": {"50%": 41, "90%": 155}, "percent_of_heat_by_frequency_cm-1": {"0 to 50": 56, "50 to 100": 28, "100 to 150": 5, "150 to 200": 3, "200 to 250": 2, "250 to 300": 2, "over 300": 4}, "percent_of_heat_by_branch": {"1": 23, "2": 35, "3": 27, "4": 1, "5": 1, "6": 2, "7 to 30": 11}, "modes_that_carry_the_most_heat": [{"branch": 3, "at": "q = (1/11, 0, 0)", "equivalent_wavevectors": 6, "frequency_cm-1": 37, "speed_km_per_s": 5.8, "lifetime_ps": 16, "percent_of_heat": 8.4}, {"branch": 1, "at": "q = (1/11, 0, 0)", "equivalent_wavevectors": 6, "frequency_cm-1": 17, "speed_km_per_s": 2.7, "lifetime_ps": 44, "percent_of_heat": 5.1}, {"branch": 2, "at": "q = (1/11, 0, 0)", "equivalent_wavevectors": 6, "frequency_cm-1": 19, "speed_km_per_s": 2.9, "lifetime_ps": 35, "percent_of_heat": 4.8}, {"branch": 2, "at": "q = (0, 1/11, 1/3)", "equivalent_wavevectors": 6, "frequency_cm-1": 29, "speed_km_per_s": 2.9, "lifetime_ps": 32, "percent_of_heat": 4.4}, {"branch": 3, "at": "q = (0, 0, 1/3)", "equivalent_wavevectors": 2, "frequency_cm-1": 37, "speed_km_per_s": 4.7, "lifetime_ps": 21, "percent_of_heat": 3.5}, {"branch": 1, "at": "q = (0, 1/11, 1/3)", "equivalent_wavevectors": 6, "frequency_cm-1": 26, "speed_km_per_s": 2.6, "lifetime_ps": 30, "percent_of_heat": 3.4}, {"branch": 2, "at": "q = (1/11, 0, 1/3)", "equivalent_wavevectors": 6, "frequency_cm-1": 27, "speed_km_per_s": 2.6, "lifetime_ps": 29, "percent_of_heat": 3.4}, {"branch": 3, "at": "q = (1/11, 0, 1/3)", "equivalent_wavevectors": 6, "frequency_cm-1": 53, "speed_km_per_s": 5.1, "lifetime_ps": 7.7, "percent_of_heat": 3.3}], "heat_capacity_weighted_anharmonic_linewidth_percent_of_frequency": 7.1, "cubic_forces_at_classical_thermal_displacements_percent_of_harmonic": 23, "four_phonon_percent_of_heat_carrying_phonons_scattering": 12, "tunnelling_percent_of_conductivity": 28}, "structure": {"cell": {"a": 5.605, "c": 14.685}, "sites": [["Bi", "3a", 0, 0, 0], ["Sc", "3a", 0, 0, 0.4883], ["In", "3a", 0, 0, 0.2759], ["In", "3a", 0, 0, 0.7814], ["O", "9b", 0.0265, 0.6689, 0.5479], ["O", "9b", 0.0344, 0.2954, 0.3859]], "relaxed_in": "r²SCAN", "starting_structure": "a calculated one from the Alexandria database"}, "ground_state": {"method": "r²SCAN", "program": "dft", "energy_above_hull_meV_per_atom": 78, "magnetic_order": "none"}, "notes_on_the_results": {"notes": ["The conductivity would be 10% higher without four-phonon scattering, and unchanged in the relaxation-time approximation.", "Our own correction for the longest sound waves, which phono3py's mesh samples poorly, gives 13% of the conductivity.", "The grains' walls are taken to scatter every phonon. The conductivity in grains includes 0.67 W/(m K) of tunnelling, which was calculated again with the walls' scattering added to the modes' widths. The values by axis within one grain include tunnelling.", "Tunnelling isn't calculated again for the mean values without four-phonon scattering and with one isotope of each element, but is held at 0.66 W/(m K).", "By the fitted force constants, the lowest optical mode at Γ is 113 cm⁻¹, moving the atoms mostly along c, with 49% of its kinetic energy on Bi and 39% on In (39% on In1); and the lowest mode of the waves that double the cell, at q = (0, 1/2, 1), is 61 cm⁻¹, with 65% of its kinetic energy on Bi and 24% on In (16% on In2). A mode can be low because its atoms are heavy, so these shares needn't show which atom is held most loosely.", "At 600 K its phonons are strongly damped. Heat then also shifts their frequencies, which is left out, and can change the value by a third or more.", "A separate calculation of its harmonic spectrum, by frozen waves, found no imaginary mode at its own wavevectors.", "The remaining notes are on the crystal's structure and ground state.", "Without spin–orbit coupling, a wide gap in r²SCAN of an oxide of Bi is typically within about 10% of the measured edge of absorption."]}, "run_times": {"this_property": ["Drawing of randomly displaced supercells: 2 s on 4 vCPUs (AMD EPYC).", "r²SCAN single point, 116 runs: from 8 s (30 atoms, 9 k-points) to 60 s (40 atoms, 12 k-points) on 4 vCPUs, summing to 57 min.", "r²SCAN single point, 30 runs (50 atoms): from 6 s to 17 s (both of those: 9 k-points) on 16 vCPUs, summing to 4.2 min.", "r²SCAN DFPT permittivity and Born charges with their ground state (10 atoms, 4×4×4 k-mesh, further k-points of its own for the field's response): 7 s on 16 vCPUs (AMD EPYC).", "phono3py and FourPhonon, phonon Boltzmann transport with three-phonon scattering and randomly sampled four-phonon processes, after a fit of force constants to given forces (10 atoms, 1,089 three-phonon q-points): 4.3 min on 16 vCPUs (AMD EPYC).", "Together these used 6.1 vCPU-hours."]}}